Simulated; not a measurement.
{"formula": "Sr17Ge6N14", "space_group": "P-1", "property": "electric field gradients and quadrupole couplings", "method": {"name": "r²SCAN", "program": "dft", "known_error": "In our tests on 74 crystals, 83 quadrupole couplings of various elements lay typically 10% from the measured ones, and within 25% four times in five, though small ones can be far off."}, "notes": ["The gradients are for atoms at rest. Vzz is the tensor's principal value of largest size. A coupling is the size of eQVzz/h, for the isotope's tabulated quadrupole moment Q (Stone, IAEA, INDC(NDS)-0833, 2021). A site's number counts its element's sites in the structure's order."], "caution": "Some of these results are doubtful; see the notes after them.", "structure": {"cell": {"a": 7.583, "b": 9.716, "c": 11.663, "alpha": 103.45, "beta": 95.15, "gamma": 109.78}, "sites": [["Sr", "1a", 0, 0, 0], ["Sr", "2i", 0.0416, 0.6393, 0.901], ["Sr", "2i", 0.0792, 0.7686, 0.3813], ["Sr", "2i", 0.139, 0.9695, 0.7155], ["Sr", "2i", 0.1998, 0.5885, 0.5829], ["Sr", "2i", 0.3415, 0.0875, 0.2496], ["Sr", "2i", 0.3604, 0.7292, 0.1662], ["Sr", "2i", 0.4196, 0.3206, 0.5651], ["Sr", "2i", 0.4638, 0.3999, 0.1312], ["Ge", "1d", 0.5, 0, 0], ["Ge", "1f", 0.5, 0, 0.5], ["Ge", "2i", 0.1729, 0.3175, 0.8716], ["Ge", "2i", 0.2031, 0.3588, 0.331], ["N", "2i", 0.0597, 0.83, 0.162], ["N", "2i", 0.0786, 0.2946, 0.4539], ["N", "2i", 0.1011, 0.2032, 0.1866], ["N", "2i", 0.1565, 0.5369, 0.3207], ["N", "2i", 0.2453, 0.4902, 0.9953], ["N", "2i", 0.3257, 0.2988, 0.7655], ["N", "2i", 0.4667, 0.3815, 0.3536]], "relaxed_in": "r²SCAN", "starting_structure": "a calculated one from the Open Quantum Materials Database"}, "values": {"sites": {"Sr1": {"Vzz_1e21_V_per_m2": -19.5, "asymmetry": 0.37, "isotope": "87Sr", "quadrupole_coupling_size_MHz": 143, "highest_NQR_line_MHz": 23.7}, "Sr2": {"Vzz_1e21_V_per_m2": -10.5, "asymmetry": 0.31, "isotope": "87Sr", "quadrupole_coupling_size_MHz": 77.5, "highest_NQR_line_MHz": 12.8}, "Sr3": {"Vzz_1e21_V_per_m2": -7.22, "asymmetry": 0.1, "isotope": "87Sr", "quadrupole_coupling_size_MHz": 53.2, "highest_NQR_line_MHz": 8.86}, "Sr4": {"Vzz_1e21_V_per_m2": 10.8, "asymmetry": 0.92, "isotope": "87Sr", "quadrupole_coupling_size_MHz": 79.9, "highest_NQR_line_MHz": 12.3}, "Sr5": {"Vzz_1e21_V_per_m2": -12.3, "asymmetry": 0.37, "isotope": "87Sr", "quadrupole_coupling_size_MHz": 90.6, "highest_NQR_line_MHz": 14.9}, "Sr6": {"Vzz_1e21_V_per_m2": 8.0, "asymmetry": 0.8, "isotope": "87Sr", "quadrupole_coupling_size_MHz": 59.0, "highest_NQR_line_MHz": 9.31}, "Sr7": {"Vzz_1e21_V_per_m2": -6.82, "asymmetry": 0.3, "isotope": "87Sr", "quadrupole_coupling_size_MHz": 50.3, "highest_NQR_line_MHz": 8.33}, "Sr8": {"Vzz_1e21_V_per_m2": 5.76, "asymmetry": 0.52, "isotope": "87Sr", "quadrupole_coupling_size_MHz": 42.5, "highest_NQR_line_MHz": 6.92}, "Sr9": {"Vzz_1e21_V_per_m2": -8.79, "asymmetry": 0.71, "isotope": "87Sr", "quadrupole_coupling_size_MHz": 64.8, "highest_NQR_line_MHz": 10.3}, "Ge1": {"Vzz_1e21_V_per_m2": -13.3, "asymmetry": 0.35, "isotope": "73Ge", "quadrupole_coupling_size_MHz": 62.9, "highest_NQR_line_MHz": 10.4}, "Ge2": {"Vzz_1e21_V_per_m2": 7.76, "asymmetry": 0.64, "isotope": "73Ge", "quadrupole_coupling_size_MHz": 36.8, "highest_NQR_line_MHz": 5.92}, "Ge3": {"Vzz_1e21_V_per_m2": 22.5, "asymmetry": 0.07, "isotope": "73Ge", "quadrupole_coupling_size_MHz": 107, "highest_NQR_line_MHz": 17.8}, "Ge4": {"Vzz_1e21_V_per_m2": -2.3, "asymmetry": 0.38, "isotope": "73Ge", "quadrupole_coupling_size_MHz": 10.9, "highest_NQR_line_MHz": 1.8}, "N1": {"Vzz_1e21_V_per_m2": -3.38, "asymmetry": 0.85, "Vzz_axis": "at 81° to its shortest bond (to Ge)", "isotope": "14N", "quadrupole_coupling_size_MHz": 1.67, "highest_NQR_line_MHz": 1.61}, "N2": {"Vzz_1e21_V_per_m2": 2.51, "asymmetry": 0.36, "Vzz_axis": "towards a neighbouring Ge", "isotope": "14N", "quadrupole_coupling_size_MHz": 1.24, "highest_NQR_line_MHz": 1.04}, "N3": {"Vzz_1e21_V_per_m2": -2.6, "asymmetry": 0.96, "Vzz_axis": "at 87° to its shortest bond (to Ge)", "isotope": "14N", "quadrupole_coupling_size_MHz": 1.29, "highest_NQR_line_MHz": 1.27}, "N4": {"Vzz_1e21_V_per_m2": 2.39, "asymmetry": 0.52, "Vzz_axis": "at 20° to its shortest bond (to Ge)", "isotope": "14N", "quadrupole_coupling_size_MHz": 1.18, "highest_NQR_line_MHz": 1.04}, "N5": {"Vzz_1e21_V_per_m2": 3.96, "asymmetry": 0.94, "Vzz_axis": "towards a neighbouring Ge", "isotope": "14N", "quadrupole_coupling_size_MHz": 1.96, "highest_NQR_line_MHz": 1.93}, "N6": {"Vzz_1e21_V_per_m2": -3.93, "asymmetry": 0.34, "Vzz_axis": "at 85° to its shortest bond (to Ge)", "isotope": "14N", "quadrupole_coupling_size_MHz": 1.94, "highest_NQR_line_MHz": 1.62}, "N7": {"Vzz_1e21_V_per_m2": 4.51, "asymmetry": 0.28, "Vzz_axis": "at 14° to its shortest bond (to Ge)", "isotope": "14N", "quadrupole_coupling_size_MHz": 2.23, "highest_NQR_line_MHz": 1.83}}}, "ground_state": {"method": "r²SCAN", "program": "dft", "energy_above_hull_meV_per_atom": 14, "magnetic_order": "none"}, "notes_on_the_results": {"notes": ["By Löwdin's projections, N5's p orbital along the axis of Vzz holds 1.30 electrons, and the two across it 1.49 each on average; N6's p orbital along the axis of Vzz holds 1.54 electrons, and the two across it 1.36 each on average; N7's p orbital along the axis of Vzz holds 1.30 electrons, and the two across it 1.49 each on average. These counts move charge from anions to cations, so they compare only between sites with like neighbours, and to about 0.03 electron. In our tests an imbalance of under 0.2 electron followed the gradient poorly.", "Where the asymmetry is near 1, Vzz's sign and axis say little.", "The remaining notes are on the crystal's structure and ground state.", "In r²SCAN, a gap as narrow as this crystal's is often half the real one, or less."]}, "run_times": {"this_property": ["r²SCAN single point with electric field gradients (37 atoms, 60 k-points): 37 s on 16 vCPUs (Intel Xeon).", "r²SCAN single point (37 atoms, 60 k-points): 63 s on 16 vCPUs (Intel Xeon).", "Together these used 27 vCPU-minutes."]}}